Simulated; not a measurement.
{"formula": "HfTiSi2", "space_group": "P2_1/m", "property": "relaxed structure and formation energy", "method": {"name": "r²SCAN", "program": "dft", "known_error": "On alloys and other crystals with few anions or none in our tests, it missed measured formation enthalpies by 0.05 eV per atom and volumes by 1.5% on average. Its competing phases and elements may have used any of our builds. Put on one zero, their energies agreed within 0.13 meV per atom in nine of ten, but about one magnetic run in fifty ended in another state."}, "notes": ["A learned potential took the relaxation's first steps, and DFT finished it. No distortion of lower symmetry was looked for, except any that an order of spins or orbitals brings, so the crystal may be unstable against one.", "The values with spin–orbit coupling rest on a further run, with no atom moved. All the others leave it out.", "The hull is built from a list of measured and predicted phases of these elements, in the same method. Most of those were relaxed by a learned potential and then loosely by DFT, which in a few left the potential's cell as it was.", "In our tests the cohesive energies of 22 transition metals missed by 0.4 eV per atom on average, and a compound carries its elements' errors in proportion.", "The states at the Fermi level are averaged over about 0.1 eV.", "A label such as Si1 counts that element's sites, in the structure's order.", "The formation energy is relative to hcp Hf, ω-Ti (lower in r²SCAN than its usual form) and diamond Si.", "The TiSi₂ in the mixture lies 23 meV per atom below its usual form, which is in space group Fddd (COD 1532210)."], "structure": {"cell": {"a": 5.121, "b": 3.698, "c": 6.719, "beta": 90.94}, "sites": [["Hf", "2e", 0.1286, 0.25, 0.1772], ["Ti", "2e", 0.3736, 0.25, 0.6763], ["Si", "2e", 0.637, 0.25, 0.0493], ["Si", "2e", 0.8515, 0.25, 0.5365]], "relaxed_in": "r²SCAN", "before_relaxation": {"source": "a calculated one from the Open Quantum Materials Database", "space_group": "P2_1/m", "cell": {"a": 5.138, "b": 3.707, "c": 6.747, "beta": 90.98}, "sites": [["Hf", "2e", 0.1286, 0.25, 0.1772], ["Ti", "2e", 0.3738, 0.25, 0.6764], ["Si", "2e", 0.6375, 0.25, 0.05], ["Si", "2e", 0.8496, 0.25, 0.536]]}}, "values": {"formation_energy_eV_per_atom": -0.806, "energy_above_hull_meV_per_atom": 23, "cohesive_energy_eV_per_atom": 5.9, "band_gap_eV": 0.0, "states_at_fermi_level_per_eV_per_atom": 0.23, "unenhanced_sommerfeld_coefficient_mJ_per_K2_per_mol_of_atoms": 0.53, "density_g_per_cm3": 7.38, "volume_Å3_per_atom": 15.9, "magnetic_order": "none", "formation_energy_with_spin_orbit_eV_per_atom": -0.807, "band_gap_with_spin_orbit_eV": 0.0, "states_at_fermi_level_with_spin_orbit_per_eV_per_atom": 0.22, "dimensions_of_bonding": 3, "is_polar": false, "nearest_neighbours_Å": {"Si–Si": 2.41, "Ti–Si": 2.6, "Hf–Si": 2.65}, "neighbours": {"Hf": "7 Si at 2.65 to 2.82 Å, 2 Hf at 3.27 Å and 6 Ti at 3.29 to 3.61 Å", "Ti": "7 Si at 2.60 to 2.83 Å, 6 Hf at 3.29 to 3.61 Å and 2 Ti at 3.29 Å", "Si1": "2 Si at 2.41 Å, 3 Ti (2 at 2.61 and 1 at 2.83 Å) and 4 Hf (1 at 2.65, 2 at 2.69 and 1 at 2.75 Å)", "Si2": "2 Si at 2.45 Å, 4 Ti (2 at 2.60, 1 at 2.64 and 1 at 2.82 Å) and 3 Hf (2 at 2.67 and 1 at 2.82 Å)"}, "lowest_mixture_of_other_formulas": [{"formula": "Hf2Ti3Si4", "space_group": "P2_1/c", "share_of_atoms": 0.562, "formation_energy_eV_per_atom": -0.911, "structure_is_from": "Alexandria"}, {"formula": "HfSi", "space_group": "Pnma", "share_of_atoms": 0.25, "formation_energy_eV_per_atom": -0.857, "structure_is_from": "the Materials Project"}, {"formula": "TiSi2", "space_group": "Cmcm", "share_of_atoms": 0.188, "formation_energy_eV_per_atom": -0.547, "structure_is_from": "the Materials Project"}], "energy_above_that_mixture_meV_per_atom": 23}, "notes_on_the_results": {"notes": ["Another structure of this formula, one from OQMD in space group Pmn2_1, lies 12 meV per atom below the crystal. That structure has a formation energy of −0.818 eV per atom and 15.9 Å³ per atom, and is listed with 8 atoms in its primitive cell. On its own mesh of k-points, that structure's gap is zero in r²SCAN.", "No lower state came from starting with parallel spins.", "It has no gap, as the valence and conduction bands overlap, by at least 0.54 eV.", "With spin–orbit coupling it has no gap, as the valence and conduction bands overlap by at least 0.45 eV. Without it there is none, as they overlap by at least 0.54 eV. The two overlaps come from different k-points, so a change in them needn't all be the coupling's."]}, "run_times": {"relaxation_and_ground_state": ["The learned potential PET-MAD, first guess at the structure, which DFT may not use (8 atoms): 10 s on 4 vCPUs (AMD EPYC).", "r²SCAN single point, 4 runs (8 atoms): from 10 s (240 k-points, light settings) to 18 s (240 k-points, spin-polarised, light settings) on 4 vCPUs (AMD EPYC), summing to 60 s.", "r²SCAN single point (8 atoms, 700 k-points): 9 s on 16 vCPUs (AMD EPYC).", "r²SCAN relaxation, 2 runs (8 atoms): 7 s (280 k-points, 6 steps) and 14 s (700 k-points, 4 steps) on 16 vCPUs (AMD EPYC).", "r²SCAN single point with band energies, 2 runs (8 atoms, 336 k-points): 11 s (bands at 484 k-points) and 20 s (bands at 1,588 k-points) on 16 vCPUs (AMD EPYC).", "r²SCAN single point with band energies, 2 runs (8 atoms, 336 k-points): 14 s (bands at 24 k-points) and 15 s (bands at 30 k-points) on 4 vCPUs (AMD EPYC).", "r²SCAN single point with density of states (8 atoms, 160 k-points, 1,280-point k-mesh for the density of states): 10 s on 16 vCPUs (AMD EPYC).", "r²SCAN+SOC single point with density of states (8 atoms, 160 k-points, 1,280-point k-mesh for the density of states): 37 s on 16 vCPUs (AMD EPYC).", "r²SCAN+SOC single point with band energies (8 atoms, 160 k-points, bands at 16 k-points): 9 s on 16 vCPUs (AMD EPYC).", "Together these used 38 vCPU-minutes."]}}